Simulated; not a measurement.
{"formula": "HfTi2Ni2Pd2As4", "space_group": "Pm", "property": "relaxed structure and formation energy", "method": {"name": "r²SCAN", "program": "dft", "known_error": "On compounds other than oxides and halides in our tests, it missed measured formation enthalpies by 0.06 eV per atom and volumes by 1.6% on average. Its competing phases and elements may have used any of our builds. Put on one zero, their energies agreed within 0.13 meV per atom in nine of ten, but about one magnetic run in fifty ended in another state."}, "notes": ["A learned potential took the relaxation's first steps, and DFT finished it. No distortion of lower symmetry was looked for, except any that an order of spins or orbitals brings, so the crystal may be unstable against one.", "The values with spin–orbit coupling rest on a further run, with no atom moved. All the others leave it out.", "The hull is built from a list of measured and predicted phases of these elements, in the same method. Most of those were relaxed by a learned potential and then loosely by DFT, which in a few left the potential's cell as it was.", "In our tests the cohesive energies of 22 transition metals missed by 0.4 eV per atom on average, and a compound carries its elements' errors in proportion.", "The states at the Fermi level are averaged over about 0.1 eV.", "A label such as Ti1 counts that element's sites, in the structure's order.", "The formation energy is relative to hcp Hf, ω-Ti (lower in r²SCAN than its usual form), ferromagnetic fcc Ni, fcc Pd (ferromagnetic in r²SCAN, unlike the real metal; the moments lower that metal by about 10 meV per Pd atom) and black As (not its usual form).", "Our list of phases has no other structure of this formula, so none was compared."], "values": {"formation_energy_eV_per_atom": -0.777, "energy_above_hull_meV_per_atom": 16, "cohesive_energy_eV_per_atom": 4.84, "band_gap_eV": 0.0, "states_at_fermi_level_per_eV_per_atom": 0.15, "unenhanced_sommerfeld_coefficient_mJ_per_K2_per_mol_of_atoms": 0.36, "density_g_per_cm3": 8.52, "volume_Å3_per_atom": 16.02, "magnetic_order": "none", "formation_energy_with_spin_orbit_eV_per_atom": -0.775, "band_gap_with_spin_orbit_eV": 0.0, "states_at_fermi_level_with_spin_orbit_per_eV_per_atom": 0.15, "dimensions_of_bonding": 3, "is_polar": true, "nearest_neighbours_Å": {"Ni–As": 2.31, "Pd–As": 2.43, "Ti–As": 2.49, "Hf–As": 2.68}, "neighbours": {"Hf": "5 As (2 at 2.68, 1 at 2.78 and 2 at 2.86 Å), 3 Ni (1 at 2.71 and 2 at 2.82 Å), 3 Pd (2 at 2.87 and 1 at 3.20 Å) and 4 Ti (1 at 3.30, 1 at 3.38 and 2 at 3.43 Å) [1 more As at 3.56 Å]", "Ti1": "5 As (1 at 2.49, 2 at 2.63 and 2 at 2.69 Å), 3 Pd (2 at 2.93 and 1 at 2.97 Å), 3 Ni (2 at 3.06 and 1 at 3.13 Å) and 2 Hf at 3.30 and 3.38 Å", "Ti2": "5 As (2 at 2.61, 2 at 2.76 and 1 at 2.80 Å), 3 Ni (1 at 2.69 and 2 at 2.81 Å), 3 Pd (2 at 2.93 and 1 at 3.09 Å) and 2 Hf at 3.43 Å [1 more As at 3.46 Å]", "Ni1": "4 As (1 at 2.31, 2 at 2.34 and 1 at 2.44 Å), 2 Ni at 2.56 Å, 1 Hf at 2.71 Å and 3 Ti (2 at 2.81 and 1 at 3.13 Å) [NiAs₄ tetrahedron, angles 101 to 117°]", "Ni2": "4 As (2 at 2.39, 1 at 2.40 and 1 at 2.46 Å), 2 Ni at 2.56 Å, 3 Ti (1 at 2.69 and 2 at 3.06 Å) and 2 Hf at 2.82 Å [NiAs₄ tetrahedron, angles 104 to 114°]", "Pd1": "4 As (1 at 2.43, 2 at 2.53 and 1 at 2.63 Å), 2 Pd at 2.86 Å, 3 Ti (2 at 2.93 and 1 at 2.97 Å) and 1 Hf at 3.20 Å [PdAs₄ tetrahedron, angles 94 to 121°]", "Pd2": "4 As (2 at 2.52, 1 at 2.58 and 1 at 2.64 Å), 2 Pd at 2.86 Å, 2 Hf at 2.87 Å and 3 Ti (2 at 2.93 and 1 at 3.09 Å)", "As1": "1 Ni at 2.31 Å, 3 Pd (2 at 2.52 and 1 at 2.63 Å), 2 Ti at 2.61 Å and 1 Hf at 2.78 Å", "As2": "3 Ni (2 at 2.39 and 1 at 2.44 Å), 1 Pd at 2.43 Å and 3 Ti (1 at 2.49 and 2 at 2.76 Å)", "As3": "3 Ni (2 at 2.34 and 1 at 2.46 Å), 1 Pd at 2.58 Å, 2 Ti at 2.63 Å and 2 Hf at 2.86 Å", "As4": "1 Ni at 2.40 Å, 3 Pd (2 at 2.53 and 1 at 2.64 Å), 2 Hf at 2.68 Å and 3 Ti (2 at 2.69 and 1 at 2.80 Å)"}, "shortest_distances_of_other_pairs_Å": {"Hf–Hf": 3.76, "Ti–Ti": 3.76}, "lowest_mixture_of_other_formulas": [{"formula": "Ti3Ni4As4", "space_group": "Pm", "share_of_atoms": 0.5, "formation_energy_eV_per_atom": -0.76, "structure_is_from": "OQMD"}, {"formula": "Hf3Pd4As4", "space_group": "Pm", "share_of_atoms": 0.283, "formation_energy_eV_per_atom": -0.847, "structure_is_from": "OQMD"}, {"formula": "HfPd5As", "space_group": "P4/mmm", "share_of_atoms": 0.097, "formation_energy_eV_per_atom": -0.684, "structure_is_from": "Alexandria"}, {"formula": "TiAs", "space_group": "P6_3/mmc", "share_of_atoms": 0.091, "formation_energy_eV_per_atom": -1.06, "structure_is_from": "the Materials Project"}, {"formula": "PdAs2", "space_group": "Pa-3", "share_of_atoms": 0.03, "formation_energy_eV_per_atom": -0.345, "structure_is_from": "the Materials Project"}], "energy_above_that_mixture_meV_per_atom": 16}, "structure": {"cell": {"a": 6.409, "b": 3.765, "c": 7.303, "beta": 90.23}, "sites": [["Hf", "1a", 0, 0, 0], ["Ti", "1a", 0.4931, 0, 0.8696], ["Ti", "1b", 0.925, 0.5, 0.3863], ["Ni", "1a", 0.0821, 0, 0.6361], ["Ni", "1b", 0.8431, 0.5, 0.747], ["Pd", "1a", 0.6028, 0, 0.2645], ["Pd", "1b", 0.3047, 0.5, 0.1275], ["As", "1a", 0.2018, 0, 0.3377], ["As", "1a", 0.7062, 0, 0.5857], ["As", "1b", 0.2252, 0.5, 0.781], ["As", "1b", 0.7078, 0.5, 0.0527]], "relaxed_in": "r²SCAN", "before_relaxation": {"source": "a calculated one from the Open Quantum Materials Database", "space_group": "Pm", "cell": {"a": 6.403, "b": 3.792, "c": 7.367, "beta": 90.06}, "sites": [["Hf", "1a", 0, 0, 0], ["Ti", "1a", 0.4924, 0, 0.8688], ["Ti", "1b", 0.9245, 0.5, 0.3833], ["Ni", "1a", 0.081, 0, 0.635], ["Ni", "1b", 0.8383, 0.5, 0.7448], ["Pd", "1a", 0.6048, 0, 0.2616], ["Pd", "1b", 0.3043, 0.5, 0.1271], ["As", "1a", 0.204, 0, 0.3375], ["As", "1a", 0.7013, 0, 0.5823], ["As", "1b", 0.2257, 0.5, 0.7794], ["As", "1b", 0.7065, 0.5, 0.0506]]}}, "notes_on_the_results": {"notes": ["Through its 5 As, Hf shares edges with 2 Hf, 4 Ti, 3 Ni and 3 Pd, and corners with 4 Ti, 3 Ni and 5 Pd. Through its 5 As, Ti1 shares edges with 2 Hf, 2 Ti, 3 Ni and 3 Pd, and corners with 4 Hf, 4 Ti (Ti–As–Ti 133 to 136°), 5 Ni and 3 Pd. Through its 5 As, Ti2 shares edges with 2 Hf, 2 Ti, 3 Ni and 3 Pd, and corners with 4 Ti (Ti–As–Ti 133 to 136°), 3 Ni and 5 Pd. Through its 4 As, Ni1 shares edges with 1 Hf, 3 Ti and 2 Ni, and corners with 3 Hf, 3 Ti, 2 Ni (Ni–As–Ni 107°) and 6 Pd. Through its 4 As, Ni2 shares edges with 2 Hf, 3 Ti and 2 Ni, and corners with 5 Ti, 2 Ni (Ni–As–Ni 104°) and 6 Pd. Through its 4 As, Pd1 shares edges with 1 Hf, 3 Ti and 2 Pd, and corners with 3 Hf, 5 Ti, 6 Ni and 2 Pd (Pd–As–Pd 96°). Through its 4 As, Pd2 shares edges with 2 Hf, 3 Ti and 2 Pd, and corners with 2 Hf, 3 Ti, 6 Ni and 2 Pd (Pd–As–Pd 97°).", "No lower state came from starting with parallel or opposed spins.", "It has no gap, as the valence and conduction bands overlap, by at least 0.25 eV.", "With spin–orbit coupling it has no gap, as the valence and conduction bands overlap by at least 0.23 eV. Without it there is none, as they overlap by at least 0.25 eV. The two overlaps come from different k-points, so a change in them needn't all be the coupling's."]}, "run_times": {"relaxation_and_ground_state": ["The learned potential PET-OMat, first guess at the structure, which DFT may not use (11 atoms): 9 s on 4 vCPUs (AMD EPYC).", "r²SCAN single point, 4 runs (11 atoms): from 23 s to 26 s (both of those: 192 k-points, light settings) on 4 vCPUs (AMD EPYC), summing to 98 s.", "r²SCAN single point, 8 runs: from 16 s (11 atoms, 192 k-points, spin-polarised, light settings) to 37 s (22 atoms, 90 k-points, spin-polarised, light settings) on 16 vCPUs (AMD EPYC), summing to 3.5 min.", "r²SCAN relaxation (11 atoms, 216 k-points, 6 steps): 27 s on 16 vCPUs (AMD EPYC).", "r²SCAN single point with band energies, 3 runs (11 atoms, 252 k-points): from 16 s (bands at 35 k-points) to 68 s (bands at 1,148 k-points) on 16 vCPUs (AMD EPYC), summing to 2.0 min.", "r²SCAN single point with band energies (11 atoms, 252 k-points, bands at 20 k-points): 43 s on 4 vCPUs (AMD EPYC).", "r²SCAN single point with density of states (11 atoms, 96 k-points, 768-point k-mesh for the density of states): 20 s on 16 vCPUs (AMD EPYC).", "r²SCAN+SOC single point with density of states (11 atoms, 96 k-points, 768-point k-mesh for the density of states): 71 s on 16 vCPUs (AMD EPYC).", "r²SCAN+SOC single point with band energies (11 atoms, 96 k-points, bands at 16 k-points): 28 s on 16 vCPUs (AMD EPYC).", "Together these used 2.3 vCPU-hours."]}}